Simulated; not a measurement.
{"formula": "Li2SiO3", "space_group": "Cmc2_1", "property": "second-order optical susceptibility", "method": {"name": "r²SCAN perturbation theory to third order, for the electrons at low frequency with the ions held", "program": "The DFT code, with our own scripts for the figures over directions", "known_error": "In our tests on 17 crystals with gaps over 1.5 eV in r²SCAN, a main entry was typically 15% from the one measured with infrared light and at worst 3 times it, in NaNO₂, and small entries were far rougher."}, "notes": ["The response has local fields but no excitons, and keeps r²SCAN's own gap, which is about 6.1 eV on its k-mesh, though a mesh can miss the band edges.", "d is half of χ⁽²⁾, in Voigt's notation with x, y and z along a, b and c. Symmetry, and Kleinman's at low frequency, gives the entries that aren't listed, and all change sign in the inverted crystal.", "A powder's d is Kurtz and Perry's root mean square over orientations, which ignores phase matching. The largest d is a size, without its sign.", "Miller's ratio is the powder's d over the cube of the mean linear susceptibility.", "The remaining notes are on the crystal's structure and ground state.", "The gap in r²SCAN is typically 20 to 30% too narrow, by our tests."], "structure": {"cell": {"a": 9.353, "b": 5.364, "c": 4.665}, "sites": [["Li", "8b", 0.1741, 0.1562, 0], ["Si", "4a", 0, 0.3281, 0.4959], ["O", "4a", 0, 0.3845, 0.8503], ["O", "8b", 0.1452, 0.1901, 0.4128]], "relaxed_in": "r²SCAN", "starting_structure": "a measured one from the Crystallography Open Database"}, "values": {"powder_d_pm_per_V": 0.29, "largest_d_with_pump_and_harmonic_polarised_alike_pm_per_V": 0.67, "light_polarised_for_that_d": "along c", "d_pm_per_V": {"d33": -0.67, "d32": 0.14, "d31": -0.07}, "refractive_indices_for_light_polarised": {"along a": 1.592, "along b": 1.594, "along c": 1.615}, "miller_ratio_pm_per_V": 0.077}, "measured": ["Measured: refractive index 1.587 (at 589 nm, in the basal plane).", "Measured: refractive index 1.599 (at 589 nm, along c).", "Measured: refractive index 1.591 (single crystal, at 589 nm, in the basal plane)."], "ground_state": {"method": "r²SCAN", "program": "dft", "energy_above_hull_meV_per_atom": 0, "magnetic_order": "none"}, "run_times": {"this_property": ["r²SCAN DFPT Raman tensors and χ⁽²⁾ with their ground state (12 atoms, 36 k-points, 80-point k-mesh for the density and further k-points of its own for the field's response): 35 s on 16 vCPUs (Intel Xeon)."]}}